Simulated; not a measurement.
{"formula": "LaPdAs", "space_group": "P6_3/mmc", "property": "relaxed structure and formation energy", "method": {"name": "r²SCAN", "program": "dft", "known_error": "On compounds other than oxides and halides in our tests, it missed measured formation enthalpies by 0.06 eV per atom and volumes by 1.6% on average. Its competing phases and elements may have used any of our builds. Put on one zero, their energies agreed within 0.13 meV per atom in nine of ten, but about one magnetic run in fifty ended in another state."}, "notes": ["A learned potential took the relaxation's first steps, and DFT finished it. No distortion of lower symmetry was looked for, except any that an order of spins or orbitals brings, so the crystal may be unstable against one.", "The hull is built from a list of measured and predicted phases of these elements, in the same method. Most of those were relaxed by a learned potential and then loosely by DFT, which in a few left the potential's cell as it was.", "In our tests the cohesive energies of 22 transition metals missed by 0.4 eV per atom on average, and a compound carries its elements' errors in proportion.", "The states at the Fermi level are averaged over about 0.1 eV.", "The formation energy is relative to double hcp La, fcc Pd (ferromagnetic in r²SCAN, unlike the real metal; the moments lower that metal by about 10 meV per Pd atom) and black As (not its usual form).", "The relaxed crystal is itself among the listed phases, one from the Materials Project."], "structure": {"cell": {"a": 4.408, "c": 8.004}, "sites": [["La", "2a", 0, 0, 0], ["Pd", "2c", "1/3", "2/3", 0.25], ["As", "2d", "1/3", "2/3", 0.75]], "relaxed_in": "r²SCAN", "before_relaxation": {"source": "a calculated one from the Open Quantum Materials Database", "space_group": "P6_3mc", "cell": {"a": 4.419, "c": 7.944}, "sites": [["La", "2a", 0, 0, 0], ["Pd", "2b", "1/3", "2/3", 0.2371], ["As", "2b", "1/3", "2/3", 0.7633]]}}, "values": {"formation_energy_eV_per_atom": -1.398, "energy_above_hull_meV_per_atom": 0, "cohesive_energy_eV_per_atom": 5.03, "band_gap_eV": 0.0, "states_at_fermi_level_per_eV_per_atom": 0.11, "unenhanced_sommerfeld_coefficient_mJ_per_K2_per_mol_of_atoms": 0.27, "density_g_per_cm3": 7.9, "volume_Å3_per_atom": 22.44, "magnetic_order": "none", "dimensions_of_bonding": 3, "is_polar": false, "nearest_neighbours_Å": {"Pd–As": 2.54, "La–As": 3.24}, "neighbours": {"La": "6 As at 3.24 Å, 6 Pd at 3.24 Å and 2 La at 4.00 Å [LaAs₆ octahedron, angles 86 to 94°]", "Pd": "3 As at 2.54 Å and 6 La at 3.24 Å [PdAs₃ trigonal plane]", "As": "3 Pd at 2.54 Å and 6 La at 3.24 Å"}, "lowest_mixture_of_other_formulas": [{"formula": "La2PdAs2", "space_group": "P6_3/mmc", "share_of_atoms": 0.714, "formation_energy_eV_per_atom": -1.572, "structure_is_from": "Alexandria"}, {"formula": "La2Pd8As", "space_group": "Amm2", "share_of_atoms": 0.175, "formation_energy_eV_per_atom": -0.758, "structure_is_by_analogy": true}, {"formula": "LaPd4As2", "space_group": "P4_2/mnm", "share_of_atoms": 0.111, "formation_energy_eV_per_atom": -0.829, "structure_is_from": "Alexandria"}], "energy_above_that_mixture_meV_per_atom": -51}, "notes_on_the_results": {"notes": ["The crystal's relaxation began in space group P6_3mc with 6 atoms in the primitive cell, and ended within 0.03 Å of the higher symmetry of space group P6_3/mmc.", "Through its 6 As, La shares faces with 2 La, edges with 6 La and 6 Pd, and corners with 12 La (La–As–La 134°) and 6 Pd. Through its 3 As, Pd shares edges with 6 La, and corners with 6 La and 6 Pd (Pd–As–Pd 120°).", "Another structure of this formula, in space group P6_3/mmc too, lies 3 meV per atom above the crystal, which counts as a tie, and has nearly the same volume.", "No lower state came from starting with parallel spins.", "It has no gap, as the valence and conduction bands overlap, by at least 0.32 eV."]}, "run_times": {"relaxation_and_ground_state": ["The learned potential PET-MAD, first guess at the structure, which DFT may not use (6 atoms): 10 s on 4 vCPUs (AMD EPYC).", "r²SCAN single point, 4 runs (6 atoms): from 6 s (320 k-points, light settings) to 12 s (320 k-points, spin-polarised, light settings) on 4 vCPUs (AMD EPYC), summing to 39 s.", "r²SCAN relaxation, 2 runs (6 atoms): 23 s (405 k-points, 6 steps) and 23 s (726 k-points, 5 steps) on 4 vCPUs (AMD EPYC).", "r²SCAN single point with band energies, 3 runs (6 atoms, 405 k-points): from 11 s (bands at 10 k-points) to 19 s (bands at 147 k-points) on 4 vCPUs (AMD EPYC), summing to 43 s.", "r²SCAN single point with band energies (6 atoms, 405 k-points, bands at 416 k-points): 10 s on 16 vCPUs (AMD EPYC).", "Together these used 12 vCPU-minutes."]}}